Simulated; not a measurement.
{"formula": "Y3Ag3Zn2", "space_group": "P-62m", "property": "relaxed structure and formation energy", "method": {"name": "r²SCAN", "program": "dft", "known_error": "On alloys and other crystals with few anions or none in our tests, it missed measured formation enthalpies by 0.05 eV per atom and volumes by 1.5% on average. Its competing phases and elements may have used any of our builds. Put on one zero, their energies agreed within 0.13 meV per atom in nine of ten, but about one magnetic run in fifty ended in another state."}, "notes": ["A learned potential took the relaxation's first steps, and DFT finished it. No distortion of lower symmetry was looked for, except any that an order of spins or orbitals brings, so the crystal may be unstable against one.", "The hull is built from a list of measured and predicted phases of these elements, in the same method. Most of those were relaxed by a learned potential and then loosely by DFT, which in a few left the potential's cell as it was.", "In our tests the cohesive energies of 22 transition metals missed by 0.4 eV per atom on average, and a compound carries its elements' errors in proportion.", "The states at the Fermi level are averaged over about 0.1 eV.", "The formation energy is relative to hcp Y (ferromagnetic in r²SCAN, unlike the real metal; the moments lower that metal by about 40 meV per Y atom), fcc Ag and hcp Zn.", "Our list of phases has no other structure of this formula, so none was compared."], "structure": {"cell": {"a": 7.216, "c": 3.902}, "sites": [["Y", "3f", 0.3861, 0, 0], ["Ag", "3g", 0.7609, 0, 0.5], ["Zn", "2d", "1/3", "2/3", 0.5]], "relaxed_in": "r²SCAN", "before_relaxation": {"source": "a calculated one from the Alexandria database", "space_group": "P-62m", "cell": {"a": 7.278, "c": 3.913}, "sites": [["Y", "3f", 0.3864, 0, 0], ["Ag", "3g", 0.7604, 0, 0.5], ["Zn", "2d", "1/3", "2/3", 0.5]]}}, "values": {"formation_energy_eV_per_atom": -0.281, "energy_above_hull_meV_per_atom": 88, "cohesive_energy_eV_per_atom": 3.27, "band_gap_eV": 0.0, "states_at_fermi_level_per_eV_per_atom": 0.94, "unenhanced_sommerfeld_coefficient_mJ_per_K2_per_mol_of_atoms": 2.23, "density_g_per_cm3": 6.8, "volume_Å3_per_atom": 22.0, "magnetic_order": "none", "dimensions_of_bonding": 3, "is_polar": false, "nearest_neighbours_Å": {"Ag–Zn": 2.81, "Y–Zn": 2.97}, "neighbours": {"Y": "4 Zn at 2.97 Å and 6 Ag (4 at 3.12 and 2 at 3.33 Å)", "Ag": "2 Zn at 2.81 Å, 2 Ag at 2.99 Å and 6 Y (4 at 3.12 and 2 at 3.33 Å)", "Zn": "3 Ag at 2.81 Å and 6 Y at 2.97 Å"}, "shortest_distances_of_other_pairs_Å": {"Y–Y": 3.88, "Zn–Zn": 3.9}, "lowest_mixture_of_other_formulas": [{"formula": "YAg2", "space_group": "I4/mmm", "share_of_atoms": 0.375, "formation_energy_eV_per_atom": -0.315, "structure_is_from": "the Materials Project"}, {"formula": "YZn2", "space_group": "Imma", "share_of_atoms": 0.375, "formation_energy_eV_per_atom": -0.453, "structure_is_by_analogy": true}, {"formula": "YAg", "space_group": "Pm-3m", "share_of_atoms": 0.25, "formation_energy_eV_per_atom": -0.323, "structure_is_from": "the Materials Project"}], "energy_above_that_mixture_meV_per_atom": 88}, "notes_on_the_results": {"notes": ["Weak moments appear on a coarse mesh of k-points, but not on the finest."]}, "run_times": {"relaxation_and_ground_state": ["The learned potential PET-MAD, first guess at the structure, which DFT may not use (8 atoms): 18 s on 4 vCPUs (AMD EPYC).", "r²SCAN single point, 15 runs: from 8 s (8 atoms, 225 k-points, light settings) to 63 s (8 atoms, 637 k-points, spin-polarised) on 4 vCPUs, summing to 6.5 min.", "r²SCAN single point, 3 runs (16 atoms, spin-polarised, light settings): from 15 s (180 k-points) to 50 s (162 k-points) on 16 vCPUs, summing to 80 s.", "r²SCAN relaxation, 2 runs (8 atoms): 8 s (637 k-points, 5 steps) and 20 s (243 k-points, spin-polarised, 6 steps) on 16 vCPUs (AMD EPYC).", "r²SCAN single point with band energies (8 atoms, 360 k-points, bands at 128 k-points): 29 s on 4 vCPUs (Intel Xeon).", "Together these used 58 vCPU-minutes."]}}